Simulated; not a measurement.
{"formula": "PmPo", "space_group": "Fm-3m", "property": "optical response and colour of a metal", "method": {"name": "r²SCAN+rVV10", "program": "our DFT code", "known_error": "In our tests on 21 metals, its reflectance near 633 nm missed the measured one by 4 percentage points in the median, but by 19 to 28 in copper, TiN and AuAl₂, and in an earlier test by 38 in VN."}, "notes": ["The spectrum is that of independent particles, without local fields or spin–orbit coupling. The free electrons' damping isn't calculated, but taken as 0.1 eV. The transitions between bands are smeared by 0.1 eV, and their lifetimes, which would smooth peaks and dips, are left out.", "A reflectance is a flat surface's at normal incidence, and the colour is that of its mirror reflection in daylight. They and ε are means over polarisations. The film is free-standing and has that mean ε, and the sunlight is AM1.5G. The sphere is far smaller than the wavelength, and a value for a range is a mean over photon energy. The dip is the lowest clear local minimum from 390 to 750 nm, and its place is only rough.", "The 4f electrons of Pm are held in the core, so every transition from or to them is missing.", "The lowest plasmon is taken as the first energy at which ε₁ rises through zero with an ε₂ under 2, or under 5 if that zero is sharp. The strongest peak of energy loss can lie far higher. Over 8 eV ε₁ often grazes zero, so the plasmon can be many eV wide, and another zero could have counted. Its energy hasn't been tested against measurement.", "The remaining notes are on the crystal's structure and ground state.", "A real form can lie above another if it is made at high pressure or temperature. DFT can also misrank two forms, as r²SCAN puts rutile above anatase, and hcp Co above bcc.", "Nearly all the compounds of Po from which the hull is built are copies of like elements' compounds, so a missing competing phase is likelier than usual.", "Pm is calculated as trivalent, with its 4f electrons held in the core, so their moment and levels are left out. Its PAW file is pslibrary's, regenerated with an added f projector that was set by agreement with VASP.", "The ground state's values with spin–orbit coupling are our DFT code's without it, plus the changes that VASP finds in r²SCAN, since our DFT code can't add it with our PAW files that hold 4f electrons in the core."], "values": {"unscreened_plasma_energy_of_free_electrons_eV": 5.43, "lowest_plasmon_eV": 10.12, "interband_onset_eV": null, "reflectance_percent": {"450 nm": 22, "550 nm": 14, "633 nm": 26, "650 nm": 29}, "permittivity_at_633_nm": {"ε1": -0.1, "ε2": 3.3}, "dip_in_reflectance": {"wavelength_nm": 530, "reflectance_percent": 13}, "interband_ε2": {"0.5 eV": 6.2, "0.75 eV": 3.7, "1 eV": 3.3, "1.25 eV": 3.0, "1.5 eV": 2.8, "2 eV": 2.9, "3 eV": 4.8, "5 eV": 10}, "plasmonic_quality_−ε1/ε2_at_633_nm": 0.03, "colour_CIELAB": {"L*": 48, "a*": 19, "b*": -9, "C*": 21}, "sunlight_absorbed_by_an_opaque_piece_percent": 49, "daylight_through_a_10_nm_film_percent": 74, "absorption_of_a_small_sphere_in_water_um2_per_um3": {"400 to 700 nm": 18, "700 to 1350 nm": 21}, "mean_interband_ε2_from_800_to_2500_nm": 3.6}, "structure": {"cell": {"a": 6.435}, "sites": [["Pm", "4a", 0, 0, 0], ["Po", "4b", 0.5, 0.5, 0.5]], "relaxed_in": "r²SCAN+rVV10", "starting_structure": "a measured one from the Crystallography Open Database"}, "ground_state": {"method": "r²SCAN+rVV10", "program": "our DFT code", "energy_above_hull_meV_per_atom": 36, "magnetic_order_without_4f_moments": "none"}, "notes_on_the_results": {"notes": ["The mean ε₁ first rises through zero at 1.97 eV, but with an ε₂ of 3.3 that is too damped to count as a plasmon. With such a loss a zero counts only if its width is under a fifth of its energy, and this one's width is 1.01 eV. The lowest zero that is sharp, or has little loss, is the plasmon at 10.12 eV.", "Up to 8 eV, the mean ε₂ of the transitions between bands has a local peak of 11 at 4.6 eV. It is already over 1 at 0.3 eV, the lowest energy that is looked at, so no onset is given. A clear window, in which it stays under 1 just above the plasmon, is looked for only where the plasmon lies under 5 eV.", "Between 0.5 and 5 eV, a small sphere of it in water absorbs with its most prominent peak at 1.66 eV, where its cross-section for each volume is 53 μm² per μm³ and ε is −3.1 + 3.3i. The sphere's plasmon needs ε₁ near −3.5 and a small ε₂.", "The remaining notes are on the crystal's structure and ground state.", "The crystal lies 36 meV per atom above another structure of this formula, one built by analogy with a form of GdTe, in space group P-6m2."]}, "run_times": {"this_property": ["Our DFT code, r²SCAN+rVV10 single point with independent-particle optics (2 atoms, 1,024 k-points, 24 empty bands): 26 s on 4 vCPUs (AMD EPYC)."]}}